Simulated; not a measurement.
{"formula": "VSe2", "space_group": "C2/m", "property": "a calculation that gave no result", "of": "the elastic constants, and the bulk, shear and Young's moduli, in a hybrid", "method": {"name": "small strains in a hybrid, starting from the crystal as relaxed in r²SCAN0", "program": "dft", "in_general": "The crystal is strained slightly along each independent direction, in the hybrid that relaxed it and its own magnetic order. Each cell's atoms are relaxed on a coarse k-mesh, and r²SCAN's change of stress on a fine one corrects for that, except in a magnetic or correlated insulator, or where a strain nearly closes r²SCAN's gap. The moduli are Hill's means at 0 K. The DFT code relaxes the crystal and each strained cell's atoms, and gives the stresses. Our own scripts combine them and fit the constants."}, "notes": ["Its times may leave out other runs that it had begun."], "structure": {"cell": {"a": 6.199, "b": 3.355, "c": 6.465, "beta": 90.33}, "sites": [["V", "2a", 0, 0, 0], ["Se", "4i", 0.3306, 0, 0.2335]], "relaxed_in": "r²SCAN0", "starting_structure": "a calculated one from the Materials Project"}, "notes_on_the_results": {"notes": ["The electrons did not reach self-consistency."]}, "run_times": {"this_calculation": ["r²SCAN relaxation in a fixed cell for the elastic constants, 5 runs (6 atoms, 2,000 k-points, spin-polarised): from 95 s (4 steps) to 5.7 min (5 steps) on 16 vCPUs, summing to 17 min.", "r²SCAN relaxation in a fixed cell for the elastic constants, with its SCF unconverged, 4 runs (6 atoms, 2,000 k-points, spin-polarised, 2 steps): 7.4 to 20 min each on 16 vCPUs, summing to 50 min.", "Together these used 18 vCPU-hours."]}}